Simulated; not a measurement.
{"material": "amorphous Si₅₉B₂₃Ti₁₈ oxide", "nominal_atomic_percent": {"B": 7.97, "O": 65.34, "Si": 20.45, "Ti": 6.24}, "how_its_cells_were_made": "The learned potential PET-MAD-S 1.6 cooled 6 melts of about 100 atoms (starting temperature 4200 to 4500 K) at 120 K/ps, with its pressure corrected to DFT's, to 45% of their starting temperature, and then to 300 K in a few ps. VASP, in r²SCAN+rVV10 without spin, then relaxed each glass's atoms and volume at 0 K. Springs kept the hot anions from pairing. So fast a quench leaves more disorder than a real glass has, and the composition may really crystallise or unmix.", "cells": 6, "density": {"method": "The volume that VASP's r²SCAN+rVV10 gave after the learned potential's quench.", "known_error": "It was 4% from the measured density (root mean square) in 45 oxide glasses and dense films.", "g_per_cm3": 2.27}, "thermal_conductivity": {"method": "Calculated by the harmonic theory of Allen and Feldman, in r²SCAN+rVV10 without spin, by our plane-wave PAW DFT code. That relaxed each cell's atoms again at its volume, to 0.003 eV/Å, and found its force constants by perturbation theory, at 500 eV and Γ. They were interpolated to 4×4×4 wavevectors, with the long-ranged forces of the Born charges. A mode's diffusivity sums its couplings to the others by the heat flux, and we gave that sum's delta function a Gaussian's standard deviation of 1.5 to 1.6 meV, which is four spacings of the lower half of the modes. The modes have Bose–Einstein statistics, and the structure is frozen at every temperature. Anharmonicity, the long free paths of sound waves, any electrons' heat and a film's interfaces are left out.", "known_error": "It usually reads low, and it failed its check on films. For about 55 bulk oxide glasses at room temperature, it gave a median 0.8 of the measured value, and 0.65 to 1.1 for eight in ten. About a quarter of those were measured as diffusivities, which we multiplied by our own heat capacities. For 19 oxide and nitride films the median was 0.8 too, but that range was 0.5 to 1.6, and it predicted the changes between one laboratory's films no better than assuming none. In–Zn and In–Ga–Zn oxides read 0.45 to 0.75, and no oxide of Hf or Zr could be checked. Other temperatures are nearly unchecked, and the cold values can be much lower still, as Si₃N₄'s was at 100 K.", "numerical_tests": "In tests on three to fourteen oxide cells each, other k-points, a higher cutoff or HSE06 moved the value at 300 K by under 2%. Twice the atoms moved Al₂O₃'s by 2%, and SiO₂'s by −1 ± 8%. VASP's force constants, with our own sum, agreed within 3% in two cells.", "cautions": ["Some of these results are doubtful; see the notes after them."], "at_300_k_w_per_m_k": 0.78, "its_standard_error_over_the_cells": 0.03, "by_cell_at_300_k_w_per_m_k": {"1": 0.71, "2": 0.687, "3": 0.802, "4": 0.8, "5": 0.903, "6": 0.776}, "thermal_diffusivity_at_300_k_mm2_per_s": 0.463, "by_temperature_w_per_m_k": {"100 K": 0.418, "150 K": 0.558, "200 K": 0.655, "250 K": 0.726, "300 K": 0.78, "400 K": 0.856, "500 K": 0.904, "600 K": 0.937}, "notes_on_the_results": {"cautions": ["In cell 3, some interpolated modes away from Γ are imaginary, and are left out."]}}, "minimum_thermal_conductivity": {"method": "Cahill and Pohl's formula, for comparison, with the speeds of sound from Voigt's averages of VASP's r²SCAN+rVV10 elastic constants. For those a learned potential proposed how the ions follow a strain.", "known_error": "For about 75 oxides and nitrides, the value at 300 K was a median 1.0 times the measured one, and 0.7 to 1.6 for eight in ten. Such cells' Young's moduli average about a fifth under the measured ones, so the speeds are probably a tenth low.", "longitudinal_and_transverse_speeds_km_per_s": [5.0, 3.0], "at_300_k_w_per_m_k": 0.92, "at_high_temperature_w_per_m_k": 1.0}, "thermodynamics": {"method": "Our harmonic sums over the same r²SCAN+rVV10 modes of our DFT code, at constant volume.", "known_error": "They weren't checked against measurements. They leave out anharmonicity, expansion, the glass transition and the configurational entropy.", "heat_capacity_j_per_g_k": {"100 K": 0.28, "150 K": 0.426, "200 K": 0.549, "250 K": 0.652, "300 K": 0.74, "400 K": 0.876, "500 K": 0.97, "600 K": 1.03}, "vibrational_entropy_at_300_k_j_per_k_and_mole_of_atoms": 14.9, "zero_point_energy_mev_per_atom": 105.0}, "vibrations": {"method": "Our sums over the same harmonic r²SCAN+rVV10 modes and Allen–Feldman diffusivities of our DFT code, with the cells pooled. A participation ratio is 1 where all atoms share a mode's energy equally.", "known_error": "They weren't checked against measurements. In four cells of various glasses, VASP's wavenumbers agreed within about 5 cm⁻¹ (root mean square). So small a cell describes the lowest band poorly, and overstates a localised mode's participation ratio.", "columns": ["per cent of the modes", "their mean diffusivity in mm²/s", "per cent of the conductivity at 300 K", "their mean participation ratio at Γ", "per cent of the infrared intensity at Γ, by the Born charges of every cell"], "by_wavenumber_per_cm": {"0 to 100": [7.5, 0.846, 22.8, 0.47, 0.1], "100 to 200": [11.8, 0.674, 27.8, 0.46, 0.2], "200 to 300": [11.8, 0.511, 19.4, 0.45, 0.8], "300 to 400": [12.1, 0.358, 12.5, 0.44, 4.2], "400 to 500": [9.8, 0.284, 7.0, 0.4, 7.6], "500 to 600": [6.0, 0.245, 3.1, 0.36, 3.4], "600 to 700": [7.3, 0.213, 2.6, 0.26, 5.0], "700 to 800": [6.1, 0.22, 1.8, 0.28, 5.6], "800 to 900": [4.8, 0.118, 0.6, 0.16, 7.1], "900 to 1000": [5.4, 0.168, 0.7, 0.17, 17.2], "1000 to 1100": [5.9, 0.208, 0.7, 0.17, 20.8], "1100 to 1200": [5.3, 0.21, 0.5, 0.16, 8.1], "1200 to 1300": [2.0, 0.12, 0.1, 0.07, 4.7], "1300 to 1400": [2.6, 0.191, 0.1, 0.07, 10.2], "1400 to 1500": [1.5, 0.217, 0.1, 0.06, 4.6], "1500 to 1600": [0.2, 0.051, 0.0, 0.04, 0.4]}}, "dielectric_response": {"method": "Perturbation theory in r²SCAN+rVV10 by our DFT code, on a shifted 2×2×2 mesh, with the ions' part from the harmonic modes at Γ. One soft mode can dominate that part in a cell, so these are medians over every cell.", "known_error": "These weren't themselves checked against measurements. In 356 oxide cells both constants were a median 2% above those of a method in VASP, whose static constant erred by about 25% against measured oxides. That one was 1.6 to 1.8 times too high for five of nine films with much La or Zr, and only 0.4 to 0.6 of the four highest measured constants, those of Nb₂O₅, SrTa₂O₆, LaLuO₃ and a bismuth borate.", "electronic_dielectric_constant": 2.41, "static_dielectric_constant": 4.48, "mean_born_charges_e": {"B": 2.31, "O": -1.71, "Si": 3.44, "Ti": 3.67}}, "run_times": ["r²SCAN+rVV10 relaxation, perturbation theory with a field and Allen–Feldman sums in our DFT code, 6 runs (98 to 101 atoms): 457 to 515 s each on 16 vCPUs (AMD EPYC)."]}